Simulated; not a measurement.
{"formula": "CaSe", "space_group": "Fm-3m", "property": "a first look at the mean thermal expansion and, from orthorhombic up, each axis's", "method": {"name": "quasi-harmonic phonons in a learned potential, starting from the crystal as relaxed in r²SCAN+rVV10", "program": "the learned potential PET-OMat", "settings": {"potential": "PET-OMat"}, "run_in": "PET-OMat", "by_quantity": ["bulk modulus: PET-OMat, Reuss's bound at 300 K, on a structure that the potential relaxed and DFT didn't", "Grüneisen parameter, linear thermal expansion: PET-OMat, quasi-harmonic to first order, on a structure that the potential relaxed and DFT didn't, at 300 K", "heat capacity: PET-OMat, quasi-harmonic to first order, at constant pressure, on a structure that the potential relaxed and DFT didn't, at 300 K", "mean linear thermal expansion: PET-OMat, quasi-harmonic to first order, on a structure that the potential relaxed and DFT didn't"], "in_general": "The potential, not DFT, relaxes the crystal, whose phonons are calculated with it pulled and pushed. Grüneisen's relation gives the expansion, at the volume of 0 K. A potential's phonons can change erratically with strain. Which axis expands most is often wrong. The potential gives the forces and stresses. Our own scripts relax the crystal and take its compliance and force constants by finite differences, phonopy interpolates those, and the scripts sum over the modes.", "caveats": ["This first-order formula was chosen here over the full quasi-harmonic one because it matched measured expansions better, and this crystal may have been among those compared."]}, "notes": ["Thermal expansion, quasi-harmonic to first order, in the learned potential PET-OMat, which learned PBE. The potential itself relaxed the crystal, to 26.57 Å³ per atom, and every value here is for that structure, which DFT didn't relax. The phonons are on a dense mesh, with the crystal pulled and pushed a little. It leaves out electrons, spins, defects, melting and other changes of phase, and any anharmonicity beyond the modes' shift with strain."], "structure": {"cell": {"a": 5.909}, "sites": [["Ca", "4a", 0, 0, 0], ["Se", "4b", 0.5, 0.5, 0.5]], "relaxed_in": "r²SCAN+rVV10", "starting_structure": "a measured one from the Crystallography Open Database"}, "values": {"mean_linear_thermal_expansion_at_300_K_by_a_learned_potential_in_10⁻⁶/K": 16.2, "mean_linear_thermal_expansion_from_300_to_1000_K_by_a_learned_potential_in_10⁻⁶/K": 16.7, "mean_Grüneisen_parameter_at_300_K_by_a_learned_potential": 1.52, "thermal_pressure_coefficient_at_300_K_by_a_learned_potential_in_MPa/K": 2.25, "Reuss_bulk_modulus_at_300_K_by_a_learned_potential_in_GPa": "45.6 (and 46.9 at 0 K without vibrations)", "heat_capacity_at_constant_pressure_at_300_K_by_a_learned_potential_in_J/(K·mol_of_atoms)": 24.4, "thermal_expansion_along_a_at_300_K_by_a_learned_potential_in_10⁻⁶/K": 16.2, "thermal_expansion_along_b_at_300_K_by_a_learned_potential_in_10⁻⁶/K": 16.2, "thermal_expansion_along_c_at_300_K_by_a_learned_potential_in_10⁻⁶/K": 16.2}, "notes_on_the_results": {"notes": ["At 300 K the mean linear coefficient is 16.2 × 10⁻⁶/K. The mean coefficient is 11.4 at 100 K, 15.2 at 200 K, 16.5 at 400 K, 16.7 at 500 K, 16.8 at 700 K and 16.9 at 1000 K, and averages 16.7 from 300 to 1000 K. The modes and the stiffness are kept as at 0 K, so a real crystal's coefficient usually rises further when hot.", "At 300 K the coefficient is the mean Grüneisen parameter, 1.52, times the heat capacity, 1.49 J/(K cm³), over three times the bulk modulus, 46.4 GPa by Reuss's bound, all at the volume that zero-point motion gives at 0 K. The first two multiply to the thermal pressure coefficient, by which the pressure rises at fixed volume: 2.25 MPa/K.", "The lowest third of the modes, at 93 cm⁻¹ on average and with 76% of their kinetic energy on Se, have a Grüneisen parameter of 0.94, and add 3.4 × 10⁻⁶/K to the mean coefficient. For the middle third (143 cm⁻¹, 53% on Se) those are 1.67 and 6.0, and for the highest (193 cm⁻¹, 80% on Ca) 1.96 and 6.8.", "Zero-point motion changes the static crystal's volume by +0.56%, and warming to 300 K by a further +1.04%. That takes the bulk modulus from the static crystal's 46.9 GPa to 45.6. The heat capacity at 300 K is 23.9 J/(K·mol of atoms) at constant volume, and 24.4 at constant pressure."]}, "run_times": {"this_calculation": ["The learned potential PET-OMat, relaxation (2 atoms): 13 s on 4 vCPUs (AMD EPYC).", "The learned potential PET-OMat, relaxation, and quasi-harmonic phonons in supercells (2-atom unit cell): 23 s on 4 vCPUs (AMD EPYC).", "Together these used 2.4 vCPU-minutes."]}}